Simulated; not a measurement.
{"formula": "Sr2Zn2O2SeS", "space_group": "P3m1", "property": "doping limits", "method": {"name": "r²SCAN supercells of the charged native defects, at one k-point, corrected for their size, and set against HSE06's band edges", "program": "VASP 6.6.1, with our DFT code for the band edges and the permittivity, and pydefect 0.10.1 for the correction", "known_error": "Where two crystals' limits differed by 0.75 eV or more, the one with the lower value had reached the higher measured carrier density in 26 of 26 p-type pairs, mostly against three oxides, and 36 of 47 n-type ones, and in wide gaps the limits can be too hopeful by 0.7 eV or more."}, "notes": ["A limit is the Fermi level at which the first of these native defects costs nothing, and says nothing of whether a dopant dissolves or is shallow.", "The remaining notes are on the crystal's structure and ground state.", "The gap in r²SCAN is typically 20 to 30% too narrow, by our tests."], "caution": "Some of these results are doubtful; see the notes after them.", "structure": {"cell": {"a": 3.968, "c": 11.684}, "sites": [["Sr", "1a", 0, 0, 0], ["Sr", "1b", "1/3", "2/3", 0.4887], ["Zn", "1c", "2/3", "1/3", 0.2643], ["Zn", "1c", "2/3", "1/3", 0.7754], ["O", "1c", "2/3", "1/3", 0.4257], ["O", "1c", "2/3", "1/3", 0.9369], ["Se", "1a", 0, 0, 0.6931], ["S", "1b", "1/3", "2/3", 0.1945]], "relaxed_in": "r²SCAN", "starting_structure": "a calculated one from the Open Quantum Materials Database"}, "values": {"host_band_gap_eV": 3.1, "p_type_limit_above_valence_band_eV": 0.36, "n_type_limit_below_conduction_band_eV": 0.08, "growth_for_these_limits": "the best for each doping"}, "ground_state": {"method": "r²SCAN", "program": "our DFT code", "energy_above_hull_meV_per_atom": 3, "magnetic_order": "none"}, "notes_on_the_results": {"notes": ["The limits are from vacancies of Sr, Zn, O, Se and S; interstitial Sr, Zn, O, Se and S; the antisites O on Sr, O on Zn, S on Sr, S on Zn, Se on Sr, Se on Zn, Sr on O, Sr on S, Sr on Se, Zn on O, Zn on S and Zn on Se. Net charges are in brackets, with any spin. With its electrons paired, each is taken at its usual charges, or, if it has none, at growing charges of both signs, up to one that is too great for it, and beyond 4 only as far as its ions' full charges lead. Unpaired electrons are tried where one of those states has a level for them. A listed state needn't be the defect's stable one anywhere in the gap, and at a high charge may include carriers that the host traps beside it. The supercell has 56 atoms, and its images lie 10.5 Å apart. There, at one mean-value k-point, away from Γ, VASP relaxed 194 defect structures with PBEsol, and then, with r²SCAN, each defect's best at each charge that it held. A relaxation stops, often at its first step in the second functional, once it is predicted to gain under 4 meV more in the first or 8 meV in the second, and that gain is counted. One that runs out of steps may have up to 50 meV left. The size correction (after Kumagai and Oba) uses a static permittivity of 9.2 to 10.9 by axis.", "Aligned by the mean electrostatic potential, HSE06's valence-band top lies 0.39 eV below r²SCAN's, and its conduction-band bottom 0.18 eV above r²SCAN's, whose gap is 2.53 eV with the supercell's settings. The chemical potentials are bounded by the crystal's competing phases, calculated in our DFT code with r²SCAN at 0 K, and by O₂ at 1000 K and 1 bar, with free energies from CODATA and the NIST-JANAF tables. Any lower form of its own formula is ignored. These energies put the crystal 3 meV per atom above its competing phases of other formulas, which is within the functional's error, so it is taken as level with them, which narrows the chemical potentials' range or fixes them.", "p-type limit: 0.36 eV, counted from the valence-band top into the gap. With the Fermi level there, interstitial Zn (2+) costs nothing. This is with chemical potentials, counted from the elements at 0 K, of −3.85 eV for Sr, −0.88 eV for Zn, −2.40 eV for O, −0.90 eV for Se and −1.09 eV for S, in equilibrium with solid ZnO from the Materials Project, solid SrSe from the Materials Project, solid SrZnOS from OQMD, solid ZnS from the Materials Project and solid SrSO₄ from the Materials Project. The limit depends on how stable solid SrZnOS really is, for which only a predicted structure was used.", "In that growth, with the Fermi level at the valence-band top, the formation energies, in the order in which the donors would pin it, are −0.72 eV for interstitial Zn (2+), −0.29 eV for the Se vacancy (2+), −0.22 eV for the O vacancy (2+), −0.14 eV for the S vacancy (2+), 1.08 eV for Sr on Se (4+), 0.62 eV for S on Sr (2+), 0.64 eV for interstitial Sr (2+), 1.38 eV for Sr on S (4+), 1.22 eV for Zn on O (3+, spin 1/2), 1.73 eV for Zn on O (4+), 1.04 eV for Se on Sr (2+), 1.34 eV for Zn on Se (2+), 1.50 eV for Zn on O (2+), 1.52 eV for Zn on S (2+), 2.28 eV for Sr on S (3+, spin 1/2), 2.38 eV for Sr on Se (3+, spin 1/2), 3.61 eV for S on Zn (4+), 0.91 eV for the O vacancy (+, spin 1/2), 2.76 eV for S on Zn (3+, spin 1/2), 1.99 eV for Se on Zn (2+), 2.25 eV for S on Zn (2+), 1.48 eV for the Se vacancy (+, spin 1/2), 1.56 eV for the S vacancy (+, spin 1/2), 3.39 eV for Sr on S (2+), 5.86 eV for Sr on O (3+, spin 1/2), 2.60 eV for Se on Zn (+, spin 1/2), 2.65 eV for Se on Sr (+, spin 1/2), 2.78 eV for S on Zn (+, spin 1/2), 2.84 eV for Zn on Se (+, spin 1/2), 2.89 eV for Zn on S (+, spin 1/2), 5.79 eV for O on Zn (2+), 6.48 eV for Sr on O (2+), 5.38 eV for O on Zn (+, spin 1/2), 5.68 eV for Sr on S (+, spin 1/2) and 8.70 eV for Sr on O (+, spin 1/2). Where a defect costs more at a greater charge, by these energies it never takes that charge with the Fermi level in the gap. For O on Sr (2+), O on Sr (4+), Sr on O (4+) and Sr on Se (2+) there is only a rough estimate from PBEsol, by which each would pin the Fermi level later. Interstitial Zn (2+) has 3 O at 2.00 Å.", "n-type limit: 0.08 eV, counted from the conduction-band bottom into the gap. With the Fermi level there, the Zn vacancy (2−) costs nothing. The mean of this limit and that from DD-RSH-CAM's edge is too near zero to tell whether n-type doping is hindered. This is with chemical potentials, counted from the elements at 0 K, of −2.75 eV for Sr, 0.00 eV for Zn, −3.27 eV for O, −2.01 eV for Se and −2.20 eV for S, in equilibrium with elemental Zn, solid ZnO from the Materials Project, solid SrSe from the Materials Project, solid SrZnOS from OQMD and solid SrZnO₂ from the Materials Project.", "In that growth, with the Fermi level at the conduction-band bottom, the formation energies, in the order in which the acceptors would pin it, are −0.17 eV for the Zn vacancy (2−), 1.23 eV for O on Zn (4−), 0.78 eV for interstitial O (2−), 0.95 eV for the Sr vacancy (2−), 1.91 eV for O on Sr (4−), 2.25 eV for S on Sr (4−), 2.37 eV for Se on Sr (4−), 1.49 eV for the S vacancy (2−), 2.42 eV for O on Zn (3−, spin 1/2), 2.54 eV for Zn on S (3−, spin 1/2), 1.76 eV for Zn on S (2−), 1.86 eV for the Se vacancy (2−), 3.31 eV for Zn on Se (3−, spin 1/2), 3.37 eV for Se on Sr (3−, spin 1/2), 3.37 eV for S on Sr (3−, spin 1/2), 3.51 eV for O on Sr (3−, spin 1/2), 4.90 eV for Zn on Se (4−), 2.62 eV for Zn on Se (2−), 1.48 eV for the S vacancy (−, spin 1/2), 2.95 eV for O on Zn (2−), 1.51 eV for the Se vacancy (−, spin 1/2), 3.19 eV for interstitial S (2−), 3.76 eV for O on Sr (2−), 1.91 eV for Zn on S (−, spin 1/2), 3.88 eV for Se on Sr (2−), 3.91 eV for S on Sr (2−), 4.05 eV for interstitial Se (2−), 4.65 eV for Zn on O (2−), 2.43 eV for Zn on Se (−, spin 1/2), 2.52 eV for interstitial O (−, spin 1/2), 7.07 eV for Sr on S (2−), 4.17 eV for Zn on O (−, spin 1/2), 4.30 eV for interstitial S (−, spin 1/2), 4.70 eV for interstitial Se (−, spin 1/2), 4.84 eV for Se on Sr (−, spin 1/2), 5.24 eV for S on Sr (−, spin 1/2), 5.60 eV for O on Zn (−, spin 1/2) and 6.48 eV for Sr on S (−, spin 1/2). Where a defect costs more at a greater charge, by these energies it never takes that charge with the Fermi level in the gap. For Sr on S (4−), Sr on Se (2−) and Sr on Se (4−) there is only a rough estimate from PBEsol, by which each would pin the Fermi level later. Around the Zn vacancy (2−), its nearest O (at first 1.89 Å away) moves about 0.3 Å outwards.", "HSE06 often falls short in a gap this wide. DD-RSH-CAM, a hybrid whose exact exchange follows the crystal's screening in r²SCAN, puts the band edges 4.0 eV apart, by our DFT code and without spin–orbit coupling. In oxides that is often 0.5 eV or more too wide. With its edges in place of HSE06's, the same defects would give a p-type limit of 0.90 eV and an n-type limit of 0.44 eV. In our tests on four oxides and nitrides, published n-type limits lay within about 0.2 eV of DD-RSH-CAM's, and three p-type ones between the two hybrids'.", "O on Zn (4+), O on Zn (3+), S on Sr (4+), S on Sr (3+), Se on Sr (4+), Se on Sr (3+), Se on Zn (4+), Se on Zn (3+), Zn on S (4+), Zn on S (3+), Zn on Se (4+), Zn on Se (3+), the Zn vacancy (−) and O on Sr (−) are left out, since each doesn't hold that charge here, and takes electrons from the valence band or from distant atoms. Sr on O (2−), Sr on O (−), Zn on O (4−), Zn on O (3−) and Zn on S (4−) are left out, since each doesn't hold that charge here, and gives electrons to the conduction band or to distant atoms. Whether a defect holds a charge was tested only in PBEsol or r²SCAN, so a state that is left out might be held with the Fermi level between r²SCAN's band edge and HSE06's. Both limits lie beyond r²SCAN's own band edges, so such a state could pin the Fermi level sooner. A hole or an electron in a wide orbital that is made of a band's own states is taken to move with that band's edge from r²SCAN to HSE06. The formation energies above include that change, which is 0.39 eV for O on Zn (−, spin 1/2) and 0.36 eV for Zn on Se (4−)."]}, "run_times": {"this_property": ["Our DFT code, r²SCAN single point (8 atoms, 72 k-points): 7 s on 4 vCPUs (AMD EPYC).", "Our DFT code, HSE06 single point (8 atoms, 72 k-points): 36 s on 16 vCPUs (AMD EPYC).", "Our DFT code, r²SCAN single point with band energies (8 atoms, 144 k-points, bands at 4 k-points): 7 s on 4 vCPUs (AMD EPYC).", "Our DFT code, r²SCAN DFPT Γ-point phonons, permittivity and Born charges with their ground state (8 atoms, 144 k-points, further k-points of its own for the field's response): 40 s on 16 vCPUs (AMD EPYC).", "pydefect, finite-size charge corrections, 267 runs: 2 to 4 s each on 4 vCPUs, summing to 11 min.", "Our DFT code, r²SCAN DFPT permittivity and Born charges with their ground state (8 atoms, 144 k-points, further k-points of its own for the field's response): 23 s on 16 vCPUs (AMD EPYC).", "Our DFT code, RPA@r²SCAN dielectric matrix at one q-point with its ground state (8 atoms, 4 k-points, 665 empty bands, 150 eV screening cutoff): 10 s on 16 vCPUs (AMD EPYC).", "Our DFT code, DD-RSH-CAM single point (8 atoms, 72 k-points): 36 s on 16 vCPUs (AMD EPYC).", "Its runs, timed or not, include those on the perfect crystal, and any on an element, but not those behind its hull of competing phases."]}}